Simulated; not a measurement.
{"formula": "Tl3Cr2PuSe6", "space_group": "C2/m", "property": "magnetic ground state among collinear orders", "method": {"name": "r²SCAN+rVV10", "program": "dft", "known_error": "On compounds of Ce, Yb and the actinides in our tests, it told rightly whether a magnet has a net moment or is an antiferromagnet in 29 of 41, and gave moments to 30 of 43 that have no magnetic order."}, "notes": ["The moments are spins alone, and a site's is that within a sphere whose radius is about 0.4 of its atom's shortest bond.", "A label such as Se1 counts that element's sites, in the structure's order.", "The polarisation is averaged over about 0.1 eV.", "A partly filled 5f shell has several states in r²SCAN, and a calculation can end in one that is up to 0.1 eV per atom above the lowest, with another gap and another ranking of the magnetic orders.", "The moments on plutonium are the spins alone, without the orbital moment, which opposes the spin and is usually as large or larger. The real moments on plutonium, and their order, may be quite different, or they may vanish. With five 5f electrons plutonium's real moment is about 1 μB at most, and with six it is zero, so a larger spin here doesn't mean a larger real moment.", "Without a U, r²SCAN+rVV10 can turn an insulating sulfide or selenide with moments into a metal, as r²SCAN did GaV₄S₈ in our tests, though most such metals had no gap in HSE06 either.", "r²SCAN+rVV10 can give a metal moments that are too large, or that the real one lacks, and can choose the wrong order."], "caution": "Some of these results are doubtful; see the notes after them.", "structure": {"cell": {"a": 6.792, "b": 11.563, "c": 7.969, "beta": 106.14}, "sites": [["Tl", "2a", 0, 0, 0], ["Tl", "4g", 0, 0.3465, 0], ["Cr", "4h", 0, 0.1677, 0.5], ["Pu", "2d", 0, 0.5, 0.5], ["Se", "4i", 0.1957, 0, 0.6826], ["Se", "8j", 0.2499, 0.3176, 0.6965]], "relaxed_in": "r²SCAN+rVV10", "starting_structure": "a calculated one from the Alexandria database"}, "values": {"magnetic_order": "ferromagnetic", "kind_of_order_is_decided_in_this_method": true, "net_moment_μB_per_formula_unit": 11.0, "magnetisation_T": 0.43, "site_moments_μB": {"Cr": 3.01, "Pu": 4.78, "Se1": -0.11, "Se2": -0.1}, "spin_polarisation_at_fermi_level_percent": 100, "whole_band_gap_of_the_insulating_spin_eV": 0.81, "with_spin_orbit": {"sizes_of_spin_moments_μB": {"Cr": 3.05, "Pu": 4.52}, "net_spin_moment_μB_per_formula_unit": 10.85}, "without_it_on_the_same_k_points": {"sizes_of_spin_moments_μB": {"Cr": 3.0, "Pu": 4.78}, "net_spin_moment_μB_per_formula_unit": 11.0}, "list_of_orders": [{"order": "parallel spins", "energy_meV_per_magnetic_atom": 0}, {"order": "spins opposed in none of the Cr–Pu pairs at 3.84 Å, none of the Cr–Cr pairs at 3.89 Å and all at 7.97 Å", "energy_meV_per_magnetic_atom": 9.9}, {"order": "spins opposed in none of the Cr–Pu pairs at 3.84 Å, 1/3 of the Cr–Cr pairs at 3.89 Å and none at 7.97 Å", "energy_meV_per_magnetic_atom": 26}, {"order": "spins opposed in all of the Cr–Pu pairs at 3.84 Å, 2/3 of the Cr–Cr pairs at 3.89 Å and all at 7.97 Å", "energy_meV_per_magnetic_atom": 34}, {"order": "Cr opposed to Pu (spins opposed in all of the Cr–Pu pairs at 3.84 Å, none of the Cr–Cr pairs at 3.89 Å and none at 7.97 Å)", "energy_meV_per_magnetic_atom": 40}]}, "ground_state": {"method": "r²SCAN+rVV10", "program": "dft", "energy_above_hull_meV_per_atom": 36}, "notes_on_the_results": {"notes": ["The values with spin–orbit coupling rest on a further run, with no atom moved and the spins started along c. All the others leave it out. A first run with the coupling lost most or all of the spin moments, or their order, so the values with it are from a repeat, which started from larger moments and ended lower in energy. A small change in an actinide's spin doesn't show that the coupling matters little.", "By their coarse meshes of k-points, the list's energies can be several meV off.", "This is the lowest state found from 15 collinear starts. The list's distances and energies, per Cr or Pu atom, are from rougher runs with fewer k-points, on the structure relaxed from parallel spins. With the two compared states relaxed and with the full k-points, the best other state lies 9.2 meV per Cr or Pu atom higher. The list leaves out further states, from +32 up.", "It is a half-metal, with its gap in the minority spin. r²SCAN puts the filled 5f levels of plutonium too high and the empty ones too low, which can close a gap, and then makes its magnetic order and spin polarisation unreliable.", "Spin–orbit coupling takes the ground state's density of states at the Fermi level from 0.08 to 0.36 per eV per atom."]}}